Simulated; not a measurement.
{"formula": "Sr3ScP3", "space_group": "P2_1/c", "property": "point defect", "of": {"defect": "Sc on Sr's site", "site": ["Sr", "4e", 0.3125, 0.7356, 0.79]}, "method": {"name": "r²SCAN+rVV10 supercell at one k-point, searched from several starting structures in PBEsol, corrected for its size, and set against HSE06's band edges", "program": "VASP 6.6.1, with our DFT code for the band edges and the permittivity, our DFT code for the search for higher spins, and pydefect 0.10.1 for the correction"}, "notes": ["The remaining notes are on the crystal's structure and ground state.", "The gap in r²SCAN+rVV10 is typically 20 to 30% too narrow, by our tests."], "caution": "Some of these results are doubtful; see the notes after them.", "values": {"host_band_gap_eV": 2.35, "stable_charges": [1, 0, -1], "further_charges_may_be_stable": true, "transition_levels": [{"charges": "+1/0", "above_valence_band_eV": 1.84, "below_conduction_band_eV": 0.51, "kind": "electron localised at the defect"}, {"charges": "0/-1", "above_valence_band_eV": null, "below_conduction_band_eV": null}], "formation_energy_with_fermi_level_at_valence_band_top_eV": {"+1": -0.54, "0": 1.3, "-1": 3.4}, "formation_energy_with_fermi_level_in_mid_gap_eV": 0.64, "growth_for_these_energies": {"favours_the_defect": "most", "chemical_potentials_from_elements_at_0_K_eV": {"Sc": -0.85, "Sr": -0.41}, "in_equilibrium_with": ["the phases into which the crystal would decompose, in its place", "solid ScP from the Materials Project", "solid Sr₃P₂ from the Materials Project", "solid Sr₅P₃ (structure by analogy)"]}, "opposite_growth": {"chemical_potentials_from_elements_at_0_K_eV": {"Sc": -1.73, "Sr": -0.99}, "in_equilibrium_with": ["the phases into which the crystal would decompose, in its place", "solid ScP from the Materials Project", "solid Sr₃P₂ from the Materials Project", "solid Sr₅P₄ (structure by analogy)"], "adds_to_formation_energy_eV": 0.29}, "unpaired_electrons": {"+1": 0, "0": 1, "-1": 2}, "capture_of_a_carrier": {"charge_before": 0, "captures": "hole", "zero_phonon_line_eV": 1.84, "relaxation_energy_eV": 0.23, "mean_phonon_energy_meV": 33, "huang_rhys_factor": 7.0, "classical_barrier_to_nonradiative_capture_eV": 2.81, "emission_peak_if_radiative_eV": 1.61, "emission_width_at_300_K_eV": 0.27}}, "structure": {"cell": {"a": 8.717, "b": 7.664, "c": 12.157, "beta": 96.72}, "sites": [["Sr", "4e", 0.0901, 0.1666, 0.1269], ["Sr", "4e", 0.3125, 0.7356, 0.79], ["Sr", "4e", 0.4008, 0.2336, 0.9201], ["Sc", "4e", 0.1716, 0.5882, 0.0486], ["P", "4e", 0.0842, 0.0584, 0.3644], ["P", "4e", 0.2584, 0.6068, 0.5131], ["P", "4e", 0.3805, 0.0766, 0.6636]], "relaxed_in": "r²SCAN+rVV10", "starting_structure": "a calculated one from the Alexandria database"}, "ground_state": {"method": "r²SCAN+rVV10", "program": "our DFT code", "energy_above_hull_meV_per_atom": 33, "magnetic_order": "none"}, "notes_on_the_results": {"notes": ["Charges from +1 to −1 were calculated, in a supercell of 56 atoms whose images lie 11.6 Å apart. There, at one mean-value k-point, away from Γ, VASP relaxed twelve defect structures with PBEsol, and then, with r²SCAN+rVV10, the best at each charge that the defect held. A relaxation stops, often at its first step in the second functional, once it is predicted to gain under 4 meV more in the first or 8 meV in the second, and that gain is counted. One that runs out of steps may have up to 50 meV left. The size correction (after Kumagai and Oba) uses a static permittivity of 13.9 to 14.9 by axis. Of three sites it is on the one that is lowest at a charge of +1, by 0.43 and 0.64 eV in PBEsol. Its other charges were started only there, and on another site its levels may differ.", "Aligned by the mean electrostatic potential, HSE06's valence-band top lies 0.25 eV below r²SCAN+rVV10's, and its conduction-band bottom 0.22 eV above r²SCAN+rVV10's, whose gap is 1.89 eV with the supercell's settings. Unless it is said below, a deep level stays put while those edges move, so its depth changes by that edge's shift.", "At the level (+1/0) the electron is localised on and around one Sc (one with 4 P neighbours). Its energy is taken from the orbital that it fills, in the distorted cell with that orbital empty, since r²SCAN would spread it out, and moves with the conduction-band bottom from r²SCAN to HSE06. The level (0/−1) isn't settled, since if the localised electron comes out too deep, it comes out too near the conduction band. The crossing (+1/−1) doesn't depend on that, and lies 1.97 eV above the valence-band top.", "At a charge of +1, it has 4 P at 2.58 to 2.85 Å and 1 Sc at 3.48 Å, where Sr had 5 P at 2.93 to 3.49 Å and 1 Sc at 3.33 Å (of which 1 P is now 3.79 Å away), and lies 0.4 Å off the site. At a charge of −1, with two unpaired electrons and 72% of the atoms' spin on four Sc, it has 4 P at 2.68 to 2.85 Å and 1 Sc at 3.31 Å, where Sr had 5 P at 2.93 to 3.49 Å and 1 Sc at 3.33 Å (of which 1 P is now 3.87 Å away), and lies 0.3 Å off the site. At a charge of 0 the defect has the localised electron. 32% of its orbital is on one Sc, with 50% in all on two more Sc, up to 5.2 Å away. The first Sc's 4 bonds to P, of 2.58 to 2.85 Å, change by between −0.10 and +0.09 Å.", "These energies put the crystal 13 meV per atom above its competing phases of other formulas, which is within the functional's error, so it is taken as level with them, which narrows the chemical potentials' range or fixes them.", "Where a closed shell's last filled and first empty orbitals lay close in energy and were at least partly localised, our DFT code relaxed it in r²SCAN+rVV10 both without spin and as a triplet. For the charge of −1, where they lay 0.05 eV apart, the triplet was then relaxed in VASP too, and there it lies 0.64 eV lower than the closed shell once the spread carriers have moved with the band edges (0.20 eV lower before), and so takes its place. No state with opposed spins and no net moment was sought.", "At a charge of 0 the defect can capture a hole from the valence-band top, which frees 1.84 eV. The atoms then move, by 1.9 amu^½ Å in mass-weighted distance, and give 0.23 eV to phonons, so the emission peaks at 1.61 eV. Of that relaxation, 0.12 eV is the correction for the cell's size, mostly for the ions' polarisation beyond it. The motion and its forces are only those within the cell. By the forces that set off that motion, the phonons' mean energy is 33 meV, and so the Huang–Rhys factor is 7.0. That makes the band 0.20 eV wide at half its height in the cold, and 0.27 eV at 300 K. The two states' parabolas cross 2.8 eV up, which is the classical barrier to capture without light. Any error in HSE06's gap passes into these energies. Stiff modes rule the phonons' mean energy, so the Huang–Rhys factor is a lower bound. In our tests in GaN, this method's emission peaks were 0.15 to 0.9 eV too low.", "Where Sc has a partly filled d or f shell, its levels are less sure, since r²SCAN misplaces such a shell. At a charge of −1 the extra electrons spread widely from each of the search's usual starting structures that settled in PBEsol, whose conduction band lies too low. So four distorted starting structures were relaxed again at a k-point where that band lies 0.10 eV higher. None gave a settled structure with those electrons localised in the gap. The triplet at that charge comes from a separate test. A DX centre isn't ruled out.", "These numbers aren't settled, and are only for information. Counted from the valence-band top, the runs put the level (0/−1) at 2.10 eV.", "With the Fermi level less than 0.54 eV above the valence-band top its energy is below zero, so it would form until it had pushed the Fermi level back.", "The charge 0 is stable by only 0.13 eV, which is within this method's error, so it may not be stable at all. Each charge's spin was chosen at a k-point that splits degenerate levels, and in PBEsol unless another came close there or a triplet was run as above, so a higher one may be the true one. Only the nearest neighbours are listed, so longer bonds may be left out.", "The remaining notes are on the crystal's structure and ground state.", "The crystal lies 33 meV per atom above another structure of this formula, one built by analogy with a form of Sr₃InP₃, in space group Pnma."], "on_the_method": {"known_error": "This sort of defect wasn't checked systematically, but donors' levels deeper than 0.1 eV were 0.4 eV from measured ones on average, and anion vacancies' 0.6 eV; formation energies were 0.5 eV off for Schottky and Frenkel pairs, nearly all in halides, and a like calculation of neutral oxygen vacancies was 0.8 eV off."}}, "run_times": {"this_property": ["Our DFT code, r²SCAN single point (28 atoms, 18 k-points): 25 s on 4 vCPUs (Intel Xeon).", "Our DFT code, r²SCAN single point (28 atoms, 48 k-points): 15 s on 16 vCPUs (AMD EPYC).", "Our DFT code, r²SCAN single point with band energies, 4 runs (28 atoms): from 14 s (18 k-points, bands at 24 k-points) to 28 s (18 k-points, bands at 58 k-points) on 16 vCPUs, summing to 77 s.", "Our DFT code, HSE06 single point with band energies (28 atoms, 12 k-points, bands at 3 k-points): 4.4 min on 32 vCPUs (Intel Xeon).", "Our DFT code, r²SCAN DFPT Γ-point phonons, permittivity and Born charges with their ground state (28 atoms, 18 k-points, further k-points of its own for the field's response): 5.0 min on 16 vCPUs (Intel Xeon).", "pydefect, finite-size charge corrections, 20 runs: 2 to 4 s each on 4 vCPUs, summing to 53 s.", "Our DFT code, r²SCAN+rVV10 relaxation of a supercell's atoms, to compare its spins, 2 runs (56 atoms, 1 k-point): 75 s (3 steps) and 3.3 min (spin-polarised, 4 steps) on 4 vCPUs (Intel Xeon).", "Its runs, timed or not, include those on the perfect crystal, and any on an element, but not those behind its hull of competing phases."]}}